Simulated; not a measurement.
{"formula": "Na2AcIO6", "space_group": "P2_1/c", "property": "spin–orbit splittings at the band edges", "method": {"name": "r²SCAN with spin–orbit coupling", "program": "dft", "known_error": "In our tests on 11 semiconductors with no atom heavier than tellurium, r²SCAN's split-off energies were typically 5% under the measured ones (in Carrier and Wei, arXiv:cond-mat/0403409), while its gaps are usually too narrow, and its spin splittings have had only one test against measurement (Sakano et al., arXiv:1205.3005)."}, "notes": ["The bands, and so the gap, were made self-consistent with spin–orbit coupling, with no atom moved.", "The crystal has an inversion, which with time reversal keeps every level twofold, so no band's spins are split.", "Coordinates of k are in the reciprocal axes of the conventional cell.", "The remaining notes are on the crystal's structure and ground state.", "The gap in r²SCAN is typically 20 to 30% too narrow, by our tests."], "structure": {"cell": {"a": 5.697, "b": 5.995, "c": 9.955, "beta": 124.37}, "sites": [["Na", "4e", 0.2239, 0.0361, 0.7305], ["Ac", "2a", 0, 0, 0], ["I", "2d", 0.5, 0, 0.5], ["O", "4e", 0.1904, 0.1644, 0.4653], ["O", "4e", 0.2616, 0.7456, 0.414], ["O", "4e", 0.4015, 0.0807, 0.2907]], "relaxed_in": "r²SCAN", "starting_structure": "a calculated one from the Alexandria database"}, "values": {"r²SCAN_gap_without_the_coupling_eV": 3.38, "r²SCAN_gap_with_the_coupling_eV": 3.34, "valence_top_at": "zone-boundary point k = (0, 0.5, 0.5)", "conduction_bottom_at": "Γ", "valence_spin_splitting_meV": 0, "valence_spin_splitting_coefficient_α_eV_Å": 0, "conduction_spin_splitting_meV": 0, "conduction_spin_splitting_coefficient_α_eV_Å": 0}, "ground_state": {"method": "r²SCAN", "program": "dft", "energy_above_hull_meV_per_atom": 0, "magnetic_order": "none"}, "notes_on_the_results": {"notes": ["Without the coupling, neither edge is a threefold level that lies clear of the other bands, so no split-off energy is given."]}, "run_times": {"this_property": ["r²SCAN+SOC single point with band energies (20 atoms, 36 k-points, with a search for the band edges over many further k-points): 9.1 min on 16 vCPUs (Intel Xeon)."]}}